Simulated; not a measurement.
{"formula": "SrY5S6", "space_group": "C2/m", "property": "plasma frequency and Fermi velocity", "method": {"name": "r²SCAN", "program": "The DFT code and BoltzTraP2 26.3.1", "known_error": "In our tests on 28 metals, its plasma frequencies missed the measured ones by 13% in the median and were mostly too high, most of all in the magnets Fe and FeSn, at 1.7 and 2.6 times the measured."}, "notes": ["BoltzTraP2 interpolated the bands from 4906 irreducible k-points. The sums over the Fermi surface are at 300 K, without spin–orbit coupling. The plasma frequency is Drude's, unscreened. All electrons are taken to have one mean free path λ, which isn't calculated. Correlations that make electrons heavier are left out."], "structure": {"cell": {"a": 6.847, "b": 11.867, "c": 6.862, "beta": 109.52}, "sites": [["Sr", "2a", 0, 0, 0], ["Y", "2d", 0, 0.5, 0.5], ["Y", "4g", 0, 0.3337, 0], ["Y", "4h", 0, 0.162, 0.5], ["S", "4i", 0.2579, 0, 0.7475], ["S", "8j", 0.2431, 0.3286, 0.7426]], "relaxed_in": "r²SCAN", "starting_structure": "a calculated one from the Alexandria database"}, "values": {"plasma_frequency_eV": 4.82, "rms_fermi_velocity_1e5_m_per_s": 6.92, "resistivity_times_mean_free_path_1e-16_ohm_m2": 15.7, "lowest_plasma_frequency_eV": 4.42, "highest_plasma_frequency_eV": 5.24, "resistivity_times_mean_free_path_along_best_axis_1e-16_ohm_m2": 13.6, "resistivity_times_mean_free_path_along_worst_axis_1e-16_ohm_m2": 18.1}, "ground_state": {"method": "r²SCAN", "program": "dft", "energy_above_hull_meV_per_atom": 27, "magnetic_order": "none"}, "notes_on_the_results": {"notes": ["The plasma frequency is 5.24 eV at 3° from [101], 4.75 along b and 4.42 at 3° from [10−1], with a root mean square of 4.82. On their own k-mesh, these sums have 0.41 states per eV and atom at the Fermi level.", "The resistivity times λ is 13.6 × 10⁻¹⁶ Ω m² along [101], 16.0 along b and 18.1 along [10−1], with a harmonic mean of 15.7."]}, "run_times": {"this_property": ["r²SCAN single point with band energies, 11 runs (12 atoms, 192 k-points): from 12 s (bands at 94 k-points) to 51 s (bands at 1,636 k-points) on 16 vCPUs (AMD EPYC), summing to 5.0 min.", "BoltzTraP2, band interpolation and Boltzmann transport, 4 runs (12 atoms, 6 bands): from 6 s (94 irreducible k-points) to 19 s (1,810 irreducible k-points) on 4 vCPUs (AMD EPYC), summing to 41 s.", "BoltzTraP2, band interpolation and Boltzmann transport (12 atoms, 6 bands, 4,906 irreducible k-points): 56 s on 32 vCPUs (AMD EPYC).", "Together these used 1.9 vCPU-hours."]}}